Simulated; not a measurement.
{"formula": "Sr11P10", "space_group": "I4/mmm", "property": "electric field gradients and quadrupole couplings", "method": {"name": "r²SCAN+rVV10", "program": "dft", "known_error": "In our tests on 74 crystals, none a known magnet or with a U, 83 quadrupole couplings lay typically 10% from the measured ones, but small ones can be far off, and in four salts with nearly degenerate d orbitals Fe's Mössbauer splittings were mostly 1.6 to 3 times too large."}, "notes": ["The gradients are for atoms at rest. Vzz is the tensor's principal value of largest size. A coupling is the size of eQVzz/h, for the isotope's tabulated quadrupole moment Q (Stone, IAEA, INDC(NDS)-0833, 2021). A site's number counts its element's sites in the structure's order.", "The gradients are those of the magnetic state, whose order, uneven filling of the orbitals or slight distortion can give a site a gradient or an asymmetry that the structure's symmetry forbids. Where it makes a site's atoms differ, the largest is given. An NQR line leaves out the hyperfine field of that order, which would split it."], "caution": "The crystal's structure or ground state is in some doubt; see the notes after the results.", "values": {"sites": {"Sr1": {"Vzz_1e21_V_per_m2": -2.29, "asymmetry": 0.0, "Vzz_axis": "along c", "isotope": "87Sr", "quadrupole_coupling_size_MHz": 16.9, "highest_NQR_line_MHz": 2.82}, "Sr2": {"Vzz_1e21_V_per_m2": -14.2, "asymmetry": 0.11, "Vzz_axis": "at right angles to c (towards a neighbouring P)", "isotope": "87Sr", "quadrupole_coupling_size_MHz": 105, "highest_NQR_line_MHz": 17.5}, "Sr3": {"Vzz_1e21_V_per_m2": -6.59, "asymmetry": 0.3, "Vzz_axis": "towards a neighbouring P", "isotope": "87Sr", "quadrupole_coupling_size_MHz": 48.6, "highest_NQR_line_MHz": 8.04}, "Sr4": {"Vzz_1e21_V_per_m2": 5.05, "asymmetry": 0.02, "Vzz_axis": "towards a neighbouring P", "isotope": "87Sr", "quadrupole_coupling_size_MHz": 37.2, "highest_NQR_line_MHz": 6.21}, "P1": {"Vzz_1e21_V_per_m2": 2.07, "asymmetry": 0.0}, "P2": {"Vzz_1e21_V_per_m2": 1.99, "asymmetry": 0.0}, "P3": {"Vzz_1e21_V_per_m2": -10.3, "asymmetry": 0.55}, "P4": {"Vzz_1e21_V_per_m2": 1.86, "asymmetry": 0.12}, "P5": {"Vzz_1e21_V_per_m2": 9.8, "asymmetry": 0.54}}}, "structure": {"cell": {"a": 11.422, "c": 16.97}, "sites": [["Sr", "4e", 0, 0, 0.3385], ["Sr", "8h", 0.1671, 0.1671, 0], ["Sr", "16n", 0, 0.2536, 0.1882], ["Sr", "16n", 0, 0.3277, 0.3954], ["P", "4d", 0, 0.5, 0.25], ["P", "4e", 0, 0, 0.1233], ["P", "8h", 0.3983, 0.3983, 0], ["P", "8i", 0.3545, 0, 0], ["P", "16m", 0.2147, 0.2147, 0.3086]], "relaxed_in": "r²SCAN+rVV10", "starting_structure": "a guess, made by putting other elements into another crystal's structure, and relaxing or resizing it with learned potentials"}, "ground_state": {"method": "r²SCAN+rVV10", "program": "dft", "energy_above_hull_meV_per_atom": 67, "magnetic_order": "ferrimagnetic", "kind_of_order_is_decided_in_this_method": false}, "notes_on_the_results": {"notes": ["At P1, P2, P3, P4 and P5, a coarser mesh of k-points may change the gradient by up to a quarter, or by 0.04 × 10²¹ V/m² where it is small.", "The remaining notes are on the crystal's structure and ground state.", "The magnetic order is undecided, since the lowest states are too close to rank with confidence. DFT often gives a metal weak moments that the real one lacks, so this one's may not be real.", "The ground state's Fermi level lies about 0.6 eV below a gap of about 0.6 eV, with 4 holes between them for every 42 atoms."]}, "run_times": {"this_property": ["r²SCAN+rVV10 single point with electric field gradients, 2 runs (42 atoms, spin-polarised): 1.8 min (5×5×5 k-mesh) and 2.0 min (75 k-points) on 16 vCPUs."]}}